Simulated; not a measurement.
{"formula": "FeCu3Al6", "space_group": "P3m1", "property": "orbital make-up of the electronic states", "method": {"name": "r²SCAN, with Löwdin's projections of the states", "program": "our DFT code", "known_error": "In our tests on 61 crystals, our DFT code and VASP agreed within 0.05 eV on a centre and 1 point on a share nine times in ten, but another choice of orbitals often changes a share by 10 to 60% of itself, and typically moves a centre by 0.1 eV, or by 0.3 for an early metal's d and 0.7 for a metal's p."}, "notes": ["Our DFT code projects the states on free atoms' orbitals, made orthogonal by Löwdin's method, and our own script averages over energy, so counts and shares are approximate.", "A shell's centre is the mean energy of the middle 80% of its filled states, over all its element's atoms, and its marks are the means around their 10% and 90% points. Its count includes its share of the bonds, so a formally empty shell has one too.", "Energies are from the Fermi level, and states are counted down to −12 eV, or −17 for Al 3p. A shell may have gaps between its marks, so its centre is a mean and needn't be a level. Weight in a distant band can pull a mark far out, and the centre too.", "Densities of states are of both spins, and are converged to about 5%, except beside narrow peaks and in dips. Those at the Fermi level are averaged over about 0.1 eV, so beside a steep edge they take in its tail.", "The rest of the states lies in shells that aren't named, such as most elements' outer s, or in no orbital, as between the atoms. Most metals' empty p shells aren't projected on, so their neighbours' counts and shares take in part of that weight.", "The remaining notes are on the crystal's structure and ground state.", "r²SCAN puts the magnetic metals Cr, Fe and Co too low in energy beside many of their compounds, so one that has been made can seem unstable, most of all where that element is among its competing phases.", "r²SCAN can give a metal moments that are too large, or that the real one lacks, and can choose the wrong order."], "structure": {"cell": {"a": 4.082, "c": 9.948}, "sites": [["Fe", "1a", 0, 0, 0], ["Cu", "1a", 0, 0, 0.4963], ["Cu", "1b", "1/3", "2/3", 0.1493], ["Cu", "1b", "1/3", "2/3", 0.6449], ["Al", "1a", 0, 0, 0.2431], ["Al", "1a", 0, 0, 0.7578], ["Al", "1b", "1/3", "2/3", 0.3942], ["Al", "1b", "1/3", "2/3", 0.9002], ["Al", "1c", "2/3", "1/3", 0.0474], ["Al", "1c", "2/3", "1/3", 0.5745]], "relaxed_in": "r²SCAN", "starting_structure": "a calculated one, made by putting other elements into a structure from the Materials Project or the Crystallography Open Database and relaxing it with the learned potential PET-OMat"}, "values": {"filled_shells": {"Fe 3d": {"electrons_per_atom": 7.2, "centre_eV": -1.63, "lower_mark_eV": -3.6, "upper_mark_eV": -0.5}, "Cu 3d": {"electrons_per_atom": 9.7, "centre_eV": -4.37, "lower_mark_eV": -5.4, "upper_mark_eV": -3.2}, "Al 3p": {"electrons_per_atom": 2.3, "centre_eV": -3.95, "lower_mark_eV": -8.1, "upper_mark_eV": -0.9}}, "states_at_the_fermi_level_per_eV_per_atom": 0.25, "mean_states_per_eV_per_atom_in_ranges_from_the_fermi_level": {"−1.5 to 0 eV": 0.47, "−0.3 to 0 eV": 0.31, "0 to 0.3 eV": 0.24, "0 to 1.5 eV": 0.26}, "shares_at_the_fermi_level_percent": {"Al 3p": 40, "Fe 3d": 38, "Cu 3d": 6, "the rest": 16}, "states_at_the_fermi_level_per_eV_per_atom_of_its_element": {"Fe 3d": 0.94, "Cu 3d": 0.048, "Al 3p": 0.17}}, "ground_state": {"method": "r²SCAN", "program": "our DFT code", "energy_above_hull_meV_per_atom": 19, "magnetic_order": "antiferromagnetic"}, "notes_on_the_results": {"notes": ["Within 1.5 eV of the Fermi level the density of states, per eV and atom and averaged over about 0.1 eV, is highest (0.64) at the lower end of that range. Within 1.5 eV of the Fermi level it is lowest (0.20) at +0.70 eV."]}, "run_times": {"this_property": ["Our DFT code, r²SCAN single point with density of states (20 atoms, 180 k-points, 1,120-point k-mesh for the density of states, spin-polarised): 5.1 min on 16 vCPUs (AMD EPYC)."]}}